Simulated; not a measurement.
{"formula": "MgZnSe2", "space_group": "P-4m2", "property": "a dopant's or impurity's charge states, levels and formation energy", "of": {"defect": "Re on Mg's site"}, "series": ["Guests on Mg's site in MgZnSe2 (P-4m2)", "Re on Mg's site in different crystals"], "results": {"r²SCAN+rVV10": {"method": {"name": "r²SCAN+rVV10 supercell at one k-point, searched from several starting structures in PBEsol, corrected for its size, and set against HSE06's band edges, with the energies of the states that are stable or nearly so from a larger supercell of 96 atoms", "program": "VASP 6.6.1 for the supercells and the alignment of the band edges, and our DFT code for the host's permittivities, gap in HSE06 and competing phases, with our own scripts for the search, the relaxations and the size correction", "known_error": "As it's run here, against 33 measured levels of 4d and 5d metals on a site (21 in Si or Ge), this method was 0.18 eV off on average, or 14% of the gap (35% at worst), and mostly too high, where guessing mid-gap is 26% off. Any that it didn't find in the gap (5) count as at its edge. That passed our mark. The tests of the method as it's run here weren't blind: the calculation, and our rules for which values count, were refined after results on those cases had been seen, though nothing was fitted to them. Formation energies were checked only for 8 interstitial 3d metals in Si, and were 0.43 eV (16%) from measured ones on average, and mostly too low.", "formation_energies": "They are VASP's, all raised by 0.02 eV, which is our DFT code's difference from it on single points at a charge of +1, each with its own elements. That is because VASP's PAW files here are lighter."}, "values": {"host_band_gap_in_HSE06_eV": 2.94, "stable_charges": [3, 2, 1, 0], "transition_levels": [{"charges": "+3/+2", "above_valence_band_eV": 0.28, "below_conduction_band_eV": 2.66}, {"charges": "+2/+1", "above_valence_band_eV": 0.97, "below_conduction_band_eV": 1.98}, {"charges": "+1/0", "above_valence_band_eV": 1.78, "below_conduction_band_eV": 1.16}], "formation_energy_with_fermi_level_at_valence_band_top_eV": {"+4": 3.78, "+3": 2.98, "+2": 3.26, "+1": 4.23, "0": 6.01, "-1": 9.21}, "formation_energy_with_fermi_level_in_mid_gap_eV": 5.7, "growth_for_these_energies": {"chemical_potentials_from_elements_at_0_K_eV": {"Re": 0.0, "Mg": 0.0}}, "unpaired_electrons": {"+3": 2, "+2": 1, "+1": 0, "0": 5}, "capture_of_a_carrier": {"charge_before": 2, "captures": "electron", "zero_phonon_line_eV": 1.98, "relaxation_energy_eV": 0.24, "mean_phonon_energy_meV": 27, "huang_rhys_factor": 9.0, "classical_barrier_to_nonradiative_capture_eV": 3.06, "emission_peak_if_radiative_eV": 1.73, "emission_width_at_300_K_eV": 0.28}}, "bader_charges": {"method": "Bader's partition of r²SCAN+rVV10's density in our DFT code, on VASP's structures and spins, in units of e. They are usually much smaller than formal charges.", "by_the_cell's_charge": {"+3": {"guest": 1.06, "atom_that_it_replaces": 1.65, "nearest_neighbours": [{"element": "Se", "count": 4, "mean_charge": -0.73, "in_the_perfect_crystal": -1.25}]}, "+2": {"guest": 0.96, "atom_that_it_replaces": 1.65, "nearest_neighbours": [{"element": "Se", "count": 4, "mean_charge": -0.81, "in_the_perfect_crystal": -1.25}]}, "+1": {"guest": 0.82, "atom_that_it_replaces": 1.65, "nearest_neighbours": [{"element": "Se", "count": 4, "mean_charge": -0.89, "in_the_perfect_crystal": -1.25}]}, "0": {"guest": 0.72, "atom_that_it_replaces": 1.65, "nearest_neighbours": [{"element": "Se", "count": 4, "mean_charge": -1.02, "in_the_perfect_crystal": -1.25}]}}}, "second_code": {"method": "Our DFT code repeated the stable states in r²SCAN+rVV10 as single points on VASP's structures and spins, with its own PAW files and its own energies of the elements. It then searched each for a lower electronic state, with the spin free and the atoms held. The structures, the band edges, any change in a larger supercell and any hydrogen-like estimate are taken from the first calculation, so those aren't checked.", "levels_above_valence_band": {"(+3/+2)": {"VASP_eV": 0.28, "dft_eV": 0.3, "difference_as_percent_of_the_gap": 0.5}, "(+2/+1)": {"VASP_eV": 0.97, "dft_eV": 1.0, "difference_as_percent_of_the_gap": 1.2}, "(+1/0)": {"VASP_eV": 1.78, "dft_eV": 1.77, "difference_as_percent_of_the_gap": -0.3}}, "formation_energy_from_the_elements_in_mid_gap": {"VASP_eV": 5.68, "dft_eV": 5.7, "difference_as_percent": 0.4}, "search_by_charge": {"+3": "It found no state more than 0.05 eV lower.", "+2": "It found no state more than 0.05 eV lower.", "+1": "It found no state more than 0.05 eV lower.", "0": "It found no state more than 0.05 eV lower."}}, "g0w0": {"method": "Our DFT code ran G₀W₀ from r²SCAN, without spin–orbit coupling, on the host's own cell, with a k-mesh of 4×4×3, and on the defect's closed shells, with the supercell's 48 sites and one k-point. A closed shell's quasiparticle gives the level with the atoms held, and our own code corrects that for the cell's size, taking its charge as a point. VASP's energy of the relaxation that follows is added where an electron leaves, and subtracted where one arrives. A level that takes several electrons at once is the mean of its steps. These levels weren't converged in the cell's size or checked against measurements, and a d or f level can depend strongly on the functional from which G₀W₀ starts.", "host's_gap_eV": 3.52, "levels": {"(+2/+1)": {"r²SCAN+rVV10's_level_as_percent_of_HSE06's_gap": 33, "G₀W₀'s_level_above_its_valence_band_eV": 1.32, "as_percent_of_its_gap": 38, "steps": [{"from_charge": 1, "to_charge": 2, "G₀W₀'s_level_with_the_atoms_held_eV": 1.03, "r²SCAN+rVV10's_relaxation_energy_eV": 0.27, "change_in_a_larger_supercell_eV": 0.02}]}}}}, "HSE06": {"method": {"name": "HSE06 supercell at one k-point, with the atoms relaxed from where r²SCAN+rVV10 left them after a search in PBEsol, and also from where the other hybrid did, and corrected for its size, with r²SCAN+rVV10's changes of energy in a larger supercell of 96 atoms", "program": "Our DFT code, after the semilocal runs in VASP 6.6.1, with our own scripts for the search, the relaxations and the size correction", "known_error": "As it's run here, against 33 measured levels of 4d and 5d metals on a site (21 in Si or Ge), this method was 0.12 eV off on average, or 10% of the gap (32% at worst), and mostly too high, where guessing mid-gap is 26% off. Any that it didn't find in the gap (6) count as at its edge. That passed our mark. The tests of the method as it's run here weren't blind: the calculation, and our rules for which values count, were refined after results on those cases had been seen, though nothing was fitted to them."}, "values": {"host_band_gap_eV": 2.94, "stable_charges": [3, 2, 1, 0], "transition_levels": [{"charges": "+3/+2", "above_valence_band_eV": 0.15, "below_conduction_band_eV": 2.8}, {"charges": "+2/+1", "above_valence_band_eV": 0.87, "below_conduction_band_eV": 2.07}, {"charges": "+1/0", "above_valence_band_eV": 1.63, "below_conduction_band_eV": 1.31}]}}, "DD-RSH-CAM": {"method": {"name": "DD-RSH-CAM supercell at one k-point, with the atoms relaxed from where r²SCAN+rVV10 left them after a search in PBEsol, and corrected for its size, with r²SCAN+rVV10's changes of energy in a larger supercell of 96 atoms", "program": "Our DFT code, after the semilocal runs in VASP 6.6.1, with our own scripts for the search, the relaxations and the size correction", "known_error": "As it's run here, against 31 measured levels of 4d and 5d metals on a site (21 in Si or Ge), this method was 0.17 eV off on average, or 13% of the gap (32% at worst), and mostly too high, where guessing mid-gap is 25% off. Any that it didn't find in the gap (6) count as at its edge. That passed our mark. It gave no value for 2 more. The tests of the method as it's run here weren't blind: the calculation, and our rules for which values count, were refined after results on those cases had been seen, though nothing was fitted to them."}, "values": {"host_band_gap_eV": 3.75, "stable_charges": [3, 2, 1, 0], "transition_levels": [{"charges": "+3/+2", "above_valence_band_eV": 0.44, "below_conduction_band_eV": 3.32}, {"charges": "+2/+1", "above_valence_band_eV": 1.08, "below_conduction_band_eV": 2.68}, {"charges": "+1/0", "above_valence_band_eV": 1.67, "below_conduction_band_eV": 2.08}], "capture_of_a_carrier": {"charge_before": 1, "captures": "electron", "zero_phonon_line_eV": 2.08, "relaxation_energy_eV": 0.52, "mean_phonon_energy_meV": 25, "huang_rhys_factor": 21.0, "classical_barrier_to_nonradiative_capture_eV": 1.17, "emission_peak_if_radiative_eV": 1.56, "emission_width_at_300_K_eV": 0.4}}}}, "formation_energy_from_the_elements_in_mid_gap": {"about": "The guest comes from its element at 0 K, and any atom that it replaces returns to its own, so no compound limits their chemical potentials. The Fermi level is in the middle of HSE06's gap, and each method has its own lowest charge there. The elements have r²SCAN's structures and magnetic orders in each method, but for weak moments and moves worth under 0.05 eV, and any change that r²SCAN found in a larger supercell is added in each. Unless it's noted otherwise, the r²SCAN and rev-vdW-DF2 values are VASP's, shifted by our DFT code's difference from it on single points in r²SCAN. The HSE06 value comes from the same code and supercells as its levels, with no dispersion forces. The rev-vdW-DF2 value comes from single points in VASP on r²SCAN's structures and spins, at each charge within 0.5 eV of the lowest in r²SCAN. HSE06's and rev-vdW-DF2's formation energies haven't been checked against measurements. HSE06's value rests on elemental Re, and a hybrid is poorly suited to a metal with partly filled d bands.", "r²SCAN+rVV10": {"program": "VASP, shifted towards our DFT code", "charge": 1, "energy_eV": 5.7}, "HSE06": {"program": "our DFT code", "charge": 1, "energy_eV": 5.29, "by_charge_with_fermi_level_at_valence_band_top_eV": {"+3": 2.79, "+2": 2.94, "+1": 3.81, "0": 5.45}}, "rev-vdW-DF2": {"program": "VASP, shifted towards our DFT code", "charge": 1, "energy_eV": 5.58}, "agreement": {"on_the_sign": "they agree", "spread_eV": 0.41, "spread_as_percent_of_the_mean_size": 7}}, "explaining_quantities": {"about": "These are for the first supercell, and the charges that came out stable, except those whose energy is only an estimate. Each functional relaxes from the last one's structure, and stops once it's predicted to gain under 8 meV more (16 in r²SCAN, after its first step), so distances may be a few hundredths of an Å off its own minimum, or still the last one's. One k-point can split bonds that should be equal, by as much as 6% for a soft centre in a narrow gap, and so a splitting of that size doesn't show a real distortion. A guest's move off its site may be false too. Orbitals are Kohn–Sham ones at the supercell's one k-point, which misses the band edges, and count from that functional's own valence-band top with no correction for the cell's charge, so they aren't transition levels. The nearest atoms needn't all be bonded.", "host_band_edges_on_r²SCAN+rVV10's_structure_with_the_mean_potentials_aligned": {"r²SCAN+rVV10": {"valence_band_top_eV": 0.0, "conduction_band_bottom_eV": 2.42}, "HSE06": {"valence_band_top_eV": -0.35, "conduction_band_bottom_eV": 2.6}}, "host_static_permittivity_in_r²SCAN_principal_values": [7.8, 8.1, 8.1], "r²SCAN+rVV10": {"moments_and_shares": "within VASP's atomic spheres", "nearest_atoms_of_the_replaced_atom_Å": {"Se": [2.55, 2.55, 2.55, 2.55]}, "by_charge": {"+3": {"nearest_atoms_Å": {"Se": [2.36, 2.36, 2.37, 2.37]}, "guest_off_its_site_Å": 0.01, "largest_move_of_a_host_atom_Å": 0.21, "the_cell's_moment_μB": 2, "moment_on_the_guest_μB": 1.41, "highest_filled_orbital": {"eV": -0.12, "percent_on_the_guest": 45}, "lowest_empty_orbital": {"eV": 0.93, "percent_on_the_guest": 68}}, "+2": {"nearest_atoms_Å": {"Se": [2.39, 2.39, 2.39, 2.4]}, "guest_off_its_site_Å": 0.01, "largest_move_of_a_host_atom_Å": 0.16, "the_cell's_moment_μB": 1, "moment_on_the_guest_μB": 0.75, "highest_filled_orbital": {"eV": 0.71, "percent_on_the_guest": 67}, "lowest_empty_orbital": {"eV": 1.21, "percent_on_the_guest": 73}}, "+1": {"nearest_atoms_Å": {"Se": [2.42, 2.42, 2.42, 2.42]}, "guest_off_its_site_Å": 0.01, "largest_move_of_a_host_atom_Å": 0.13, "the_cell's_moment_μB": 0, "highest_filled_orbital": {"eV": 1.14, "percent_on_the_guest": 74}, "lowest_empty_orbital": {"eV": 2.17, "percent_on_the_guest": 65}}, "0": {"nearest_atoms_Å": {"Se": [2.55, 2.58, 2.58, 2.6]}, "guest_off_its_site_Å": 0.08, "largest_move_of_a_host_atom_Å": 0.1, "the_cell's_moment_μB": 5, "moment_on_the_guest_μB": 3.71, "highest_filled_orbital": {"eV": 1.28, "percent_on_the_guest": 60}, "lowest_empty_orbital": {"eV": 2.75, "percent_on_the_guest": 82}}}}, "HSE06": {"moments_and_shares": "Hirshfeld's and Voronoi's, in our DFT code", "nearest_atoms_of_the_replaced_atom_Å": {"Se": [2.54, 2.54, 2.54, 2.54]}, "by_charge": {"+3": {"nearest_atoms_Å": {"Se": [2.34, 2.34, 2.35, 2.35]}, "guest_off_its_site_Å": 0.01, "largest_move_of_a_host_atom_Å": 0.22, "the_cell's_moment_μB": 2, "moment_on_the_guest_μB": 1.31, "highest_filled_orbital": {"eV": -0.14, "percent_on_the_guest": 21}, "lowest_empty_orbital": {"eV": 1.56, "percent_on_the_guest": 52}}, "+2": {"no_atom_moved_in_this_functional": true, "nearest_atoms_Å": {"Se": [2.39, 2.39, 2.39, 2.4]}, "guest_off_its_site_Å": 0.01, "largest_move_of_a_host_atom_Å": 0.16, "the_cell's_moment_μB": 1, "moment_on_the_guest_μB": 0.73, "highest_filled_orbital": {"eV": 0.52, "percent_on_the_guest": 48}, "lowest_empty_orbital": {"eV": 1.88, "percent_on_the_guest": 57}}, "+1": {"no_atom_moved_in_this_functional": true, "nearest_atoms_Å": {"Se": [2.42, 2.42, 2.42, 2.42]}, "guest_off_its_site_Å": 0.01, "largest_move_of_a_host_atom_Å": 0.13, "the_cell's_moment_μB": 0, "highest_filled_orbital": {"eV": 0.96, "percent_on_the_guest": 55}, "lowest_empty_orbital": {"eV": 2.86, "percent_on_the_guest": 48}}, "0": {"nearest_atoms_Å": {"Se": [2.56, 2.58, 2.59, 2.61]}, "guest_off_its_site_Å": 0.08, "largest_move_of_a_host_atom_Å": 0.1, "the_cell's_moment_μB": 5, "moment_on_the_guest_μB": 3.89, "highest_filled_orbital": {"eV": 1.18, "percent_on_the_guest": 44}, "lowest_empty_orbital": {"eV": 3.58, "percent_on_the_guest": 65}}}}, "DD-RSH-CAM": {"moments_and_shares": "Hirshfeld's and Voronoi's, in our DFT code", "nearest_atoms_of_the_replaced_atom_Å": {"Se": [2.54, 2.54, 2.54, 2.54]}, "by_charge": {"+3": {"nearest_atoms_Å": {"Se": [2.34, 2.34, 2.34, 2.35]}, "guest_off_its_site_Å": 0.01, "largest_move_of_a_host_atom_Å": 0.22, "the_cell's_moment_μB": 2, "moment_on_the_guest_μB": 1.43, "highest_filled_orbital": {"eV": -0.26, "percent_on_the_guest": 11}, "lowest_empty_orbital": {"eV": 2.33, "percent_on_the_guest": 53}}, "+2": {"no_atom_moved_in_this_functional": true, "nearest_atoms_Å": {"Se": [2.38, 2.38, 2.38, 2.39]}, "guest_off_its_site_Å": 0.01, "largest_move_of_a_host_atom_Å": 0.16, "the_cell's_moment_μB": 1, "moment_on_the_guest_μB": 0.77, "highest_filled_orbital": {"eV": 0.4, "percent_on_the_guest": 43}, "lowest_empty_orbital": {"eV": 2.64, "percent_on_the_guest": 57}}, "+1": {"nearest_atoms_Å": {"Se": [2.48, 2.49, 2.5, 2.51]}, "guest_off_its_site_Å": 0.03, "largest_move_of_a_host_atom_Å": 0.17, "the_cell's_moment_μB": 4, "moment_on_the_guest_μB": 3.17, "highest_filled_orbital": {"eV": 0.74, "percent_on_the_guest": 35}, "lowest_empty_orbital": {"eV": 2.72, "percent_on_the_guest": 45}}, "0": {"nearest_atoms_Å": {"Se": [2.57, 2.59, 2.61, 2.62]}, "guest_off_its_site_Å": 0.09, "largest_move_of_a_host_atom_Å": 0.11, "the_cell's_moment_μB": 5, "moment_on_the_guest_μB": 4.03, "highest_filled_orbital": {"eV": 1.04, "percent_on_the_guest": 39}, "lowest_empty_orbital": {"eV": 4.57, "percent_on_the_guest": 36}}}}}, "structure": {"host": {"relaxed_in": "r²SCAN+rVV10", "relaxed_by": "our DFT code", "cell": {"a": 4.081, "c": 5.816}, "sites": [["Mg", "1a", 0, 0, 0], ["Zn", "1c", 0.5, 0.5, 0.5], ["Se", "2g", 0, 0.5, 0.2628]], "starting_structure": "an ordered model of a disordered alloy, made by putting other elements into a structure from the Materials Project or the Crystallography Open Database and relaxing it with the learned potential PET-OMat"}, "defect_in_r²SCAN+rVV10": {"supercell_vectors_Å": [[-4.081, -8.161, -5.816], [4.081, -8.161, 5.816], [-8.161, 4.081, 5.816]], "the_16_nearest_atoms_from_the_guest_by_charge_Å": {"+3": [["Se", 1.89, 0.01, -1.42], ["Se", -1.87, 0.01, -1.44], ["Se", 0.01, -1.9, 1.41], ["Se", -0.01, 1.89, 1.43], ["Mg", -4.1, 0.02, 0.08], ["Mg", 4.13, -0.01, 0.07], ["Mg", 0.0, 4.15, -0.06], ["Mg", -0.01, -4.15, -0.09], ["Zn", 2.2, 1.97, 2.95], ["Zn", -2.19, -2.02, 2.94], ["Zn", 2.0, -2.2, -2.96], ["Zn", 2.22, -1.99, 2.96], ["Zn", -2.2, 2.0, 2.99], ["Zn", 2.03, 2.24, -2.95], ["Zn", -1.99, 2.22, -3.01], ["Zn", -2.0, -2.22, -3.02]], "+2": [["Se", 0.0, -1.91, 1.44], ["Se", 1.9, 0.01, -1.46], ["Se", -1.89, 0.01, -1.47], ["Se", -0.01, 1.91, 1.45], ["Mg", -4.08, 0.02, 0.06], ["Mg", 4.1, -0.01, 0.05], ["Zn", 2.13, 1.99, 2.92], ["Mg", -0.01, -4.12, -0.07], ["Mg", 0.0, 4.13, -0.05], ["Zn", 2.01, -2.12, -2.92], ["Zn", -2.13, -2.02, 2.91], ["Zn", 2.14, -2.0, 2.93], ["Zn", 2.02, 2.16, -2.91], ["Zn", -2.14, 2.01, 2.94], ["Zn", -2.0, -2.15, -2.95], ["Zn", -1.99, 2.15, -2.95]], "+1": [["Se", 0.0, -1.95, 1.44], ["Se", 1.94, 0.0, -1.45], ["Se", -0.01, 1.95, 1.44], ["Se", -1.94, 0.01, -1.46], ["Mg", -4.08, 0.01, 0.05], ["Zn", 2.08, 2.0, 2.9], ["Zn", 2.08, -2.0, 2.9], ["Mg", 4.09, -0.01, 0.02], ["Zn", -2.07, -2.02, 2.9], ["Zn", -2.08, 2.01, 2.91], ["Zn", 2.01, -2.08, -2.91], ["Zn", 2.02, 2.08, -2.9], ["Mg", -0.01, -4.11, -0.05], ["Mg", 0.0, 4.11, -0.04], ["Zn", -2.01, -2.08, -2.92], ["Zn", -2.0, 2.09, -2.92]], "0": [["Se", -1.98, -0.01, -1.61], ["Se", 0.09, 2.02, 1.59], ["Se", 0.1, -2.04, 1.59], ["Se", 2.09, -0.02, -1.55], ["Mg", -3.95, -0.01, 0.0], ["Mg", 0.09, 4.01, 0.0], ["Mg", 0.07, -4.03, 0.0], ["Zn", -1.97, 2.03, 2.94], ["Zn", -1.97, -2.05, 2.94], ["Zn", -1.96, 2.06, -2.95], ["Mg", 4.1, -0.01, 0.02], ["Zn", -1.96, -2.08, -2.95], ["Zn", 2.12, 2.03, -2.92], ["Zn", 2.12, -2.06, -2.93], ["Zn", 2.15, 2.04, 2.96], ["Zn", 2.14, -2.04, 2.96]]}}}, "notes": {"on all the methods": ["Charges from +5 to −3 were calculated, in a supercell of 48 atoms whose images lie 10.8 Å apart. There, at one mean-value k-point, away from Γ, VASP relaxed 70 defect structures with PBEsol, and then, with r²SCAN+rVV10, the best at each charge that the defect held. A relaxation stops, often at its first step in the second functional, once it is predicted to gain under 4 meV more in the first or 8 meV in the second (16 after its first step), and that gain is counted. One that runs out of steps may have up to 50 meV left. The size correction (after Kumagai and Oba) uses a static permittivity of 7.8 to 8.1 by axis. Of the structures in PBEsol, 28 began from random distortions, at charges of +3, +2, +1, 0 and −1. Where PBEsol left other forms near the best there, the lowest few were relaxed in r²SCAN+rVV10 too. Last, six in PBEsol began from the best structure of a nearby charge. That stage found no clearly lower state that is counted. Since the first supercell's size can decide between close structures, one more of them, at a charge of +3, was relaxed in r²SCAN+rVV10 in a larger one too. No clearly lower state came of that. Afterwards the best structure was relaxed again in r²SCAN+rVV10 with another net moment: 5 μB at 0 and 4 μB at −1. Such starting structures were picked by the spins that a hybrid or a second code had found in a first pass, by close d orbitals, or by the next charge's new spin. That gave a lower state, in the first supercell by 0.43 eV at 0 (from 1 to 5 μB) and 0.25 eV at −1 (from 2 to 4 μB).", "Only the nearest neighbours are listed, so longer bonds may be left out.", "Every value leaves out spin–orbit coupling, which in r²SCAN+rVV10 narrows the host's gap by 0.12 eV (5%). It is strong in the 5d shell of Re, so any level or spin that involves that shell is less sure.", "The host was relaxed with its symmetry kept. On a coarser k-mesh that both codes took, VASP's gap with the supercell's PAW files differs from our DFT code's in HSE06 by −0.015 eV (−0.5%), and in DD-RSH-CAM by −0.023 eV (−0.6%).", "DD-RSH-CAM's share of exact exchange comes from the electronic permittivity in r²SCAN, and wasn't made self-consistent. Fitted to the screening in the random-phase approximation on r²SCAN's bands, its inverse range is 1.19 Å⁻¹.", "The search can still miss a lower structure. In 91 settled defects of a random sample, twelve further random starting structures at each charge that they held lowered the least energy at some Fermi level by over 0.1 eV in 11, in r²SCAN's first supercell. The median of those falls was 0.4 eV (17% of the gap), and the largest 1.9 eV. Counting unstable charges too, 27 of 424 states fell by over 0.1 eV. This record's values include no such further random structures.", "To scale any error here, 0.1 eV is 3.4% of this crystal's gap in HSE06. The tests and other runs of ours that the methods' notes cite mostly used earlier builds of the programs."], "on r²SCAN+rVV10": ["Aligned by the mean electrostatic potential, HSE06's valence-band top lies 0.35 eV below r²SCAN+rVV10's, and its conduction-band bottom 0.18 eV above r²SCAN+rVV10's, whose gap is 2.42 eV with the supercell's settings. Unless it is said below, a deep level stays put while those edges move, so its depth changes by that edge's shift.", "With r²SCAN+rVV10, VASP also relaxed the states that are stable or nearly so in a larger supercell, of 96 atoms whose images lie 14.2 Å apart, and corrected them likewise. That changed their energies by −0.03 eV at +3, −0.03 eV at +2, −0.01 eV at +1, 0.00 eV at 0, +0.06 eV at 0 with the electron trapped and −0.03 eV at −1. The results include those changes, while the structures and the relaxation that follows a capture are the first cell's. Any other charge takes the change of the nearest one that was repeated without a trapped carrier. Counting from the valence-band top, the first cell alone gave (+3/+2) at 0.28 eV; (+2/+1) at 0.95 eV; (+1/0) at 1.77 eV.", "No negative state was found to be stable in the gap (though the crossing (0/−1) lies only 0.25 eV inside the conduction band).", "At a charge of +3, with two unpaired electrons and 82% of the atoms' spin on one Re, it has 4 Se at 2.37 Å, where Mg had 4 Se at 2.55 Å. At a charge of +2, with one unpaired electron and 86% of the atoms' spin on one Re, it has 4 Se at 2.40 Å, where Mg had 4 Se at 2.55 Å. At a charge of +1, it has 4 Se at 2.42 Å, where Mg had 4 Se at 2.55 Å. At a charge of 0, with five unpaired electrons and 90% of the atoms' spin on one Re, it has 4 Se at 2.55 to 2.60 Å, where Mg had 4 Se at 2.55 Å.", "At a charge of +2 the defect can capture an electron from the conduction-band bottom, which frees 1.98 eV. The atoms then move, by 1.9 amu^½ Å in mass-weighted distance, and give 0.24 eV to phonons, so the emission peaks at 1.73 eV. Of that relaxation, 0.11 eV is the correction for the cell's size, mostly for the ions' polarisation beyond it. The motion and its forces are only those within the cell. By the forces that set off that motion, the phonons' mean energy is 27 meV, and so the Huang–Rhys factor is 9.0. That makes the band 0.19 eV wide at half its height in the cold, and 0.28 eV at 300 K. The two states' parabolas cross 3.1 eV up, which is the classical barrier to capture without light. Any error in HSE06's gap passes into these energies. Stiff modes rule the phonons' mean energy, so the Huang–Rhys factor is a lower bound. This isn't the light of a transition within Re's own d or f shells, which wasn't calculated. In our tests of an earlier version of this method in GaN, emission peaks were 0.15 to 0.9 eV too low, or 4 to 26% of its gap.", "Where Re has a partly filled d or f shell, its levels are less sure, since r²SCAN misplaces such a shell. That near the valence-band top, and at so high a charge, (+3/+2) may not lie in the gap at all, given the error of the correction for the cell's size.", "With the Fermi level at the valence-band top, the formation energy is 4.83 eV at a charge of +5, 12.91 eV at −2 and 17.14 eV at −3. By these runs those charges are never stable, and in a larger cell the defect may not keep them.", "At a charge of +4, where it isn't stable, the last carriers may be the band's own, which only so small a cell holds near the defect. The size correction reaches 3.3 eV in the first supercell, so the energy at a charge of +4 and +3 is less sure. The level (+3/+2) lies inside r²SCAN's own valence band, and would leave the gap if it moved with that edge to HSE06's. HSE06 often makes so wide a gap too narrow, by a few tenths of an eV or, in the widest, by over 2 eV, so levels may lie further from one edge or both than is given, and one just inside the true gap may be missed. The edges' error also passes into the formation energies of charged states, and of those with a shallow or localised carrier.", "The formation energies count from the elements at 0 K, and not from a real growth, since a compound that limits that is held out so that predictions can be checked on it. So they don't tell how readily the defect forms, and may be below zero."], "on HSE06": ["Our DFT code then relaxed the perfect cell and 18 of the defect's structures in HSE06, on the same lattice but without dispersion forces. The perfect cell's atoms moved by up to 0.01 Å, which gained 0.00 eV, and the defect's structures were given the same moves beforehand. The valence-band top and the gap of 2.94 eV are HSE06's by our DFT code for the crystal's own cell, whose atoms were relaxed likewise, but on a k-mesh and with its symmetry kept. That hardly changed the gap.", "At each structure's end our DFT code searched for a lower electronic state, with the net spin free. The atoms were held in that search, so it can miss a state that is lower only once they have moved. At a charge of 0 the state that counts is that search's, with five unpaired electrons, and lies 0.60 eV below the state with one unpaired electron from which the search began, which is part of its gain on relaxing.", "At a charge of +1 the defect was also relaxed from the structure and spin that it has in DD-RSH-CAM, which gave no clearly lower state that it holds tightly.", "With r²SCAN+rVV10, VASP also relaxed the states that are stable or nearly so in a larger supercell, of 96 atoms whose images lie 14.2 Å apart, and corrected them likewise. That changed their energies by −0.03 eV at +3, −0.03 eV at +2, −0.01 eV at +1, 0.00 eV at 0 and −0.03 eV at −1. HSE06 wasn't run in that cell, and its energies at those charges are given the same changes. Any other charge takes the change of the nearest one that was repeated without a trapped carrier. Where its own electron is spread and not trapped, that state takes the change of the one without it.", "No negative state was found to be stable in the gap (though the crossing (0/−1) lies only 0.37 eV inside the conduction band).", "Counting from the valence-band top, the study from r²SCAN+rVV10's energies, in the same gap, has (+3/+2) at 0.28 eV; (+2/+1) at 0.97 eV; (+1/0) at 1.78 eV.", "At a charge of +3, with two unpaired electrons and 66% of the atoms' spin on one Re, it has 4 Se at 2.34 Å, where Mg had 4 Se at 2.55 Å. At a charge of +2, with one unpaired electron and 73% of the atoms' spin on one Re, it has 4 Se at 2.39 Å, where Mg had 4 Se at 2.55 Å. At a charge of +1, it has 4 Se at 2.42 Å, where Mg had 4 Se at 2.55 Å. At a charge of 0, with five unpaired electrons and 78% of the atoms' spin on one Re, it has 4 Se at 2.56 to 2.61 Å, where Mg had 4 Se at 2.55 Å.", "The defect's own relaxation in HSE06 gained 0.07 eV at +5, 0.06 eV at +4, 0.01 eV at +3, 0.00 eV at +2, 0.00 eV at +1, 0.60 eV at 0, 0.00 eV at −1, 0.09 eV at −2 and 1.43 eV at −3.", "Of that relaxation, 0.11 eV is the correction for the cell's size, mostly for the ions' polarisation beyond it. The motion and its forces are only those within the cell. By the forces that set off that motion, the phonons' mean energy is 27 meV, and so the Huang–Rhys factor is 9.2. That makes the band 0.20 eV wide at half its height in the cold, and 0.28 eV at 300 K. The two states' parabolas cross 3.3 eV up, which is the classical barrier to capture without light. Any error in HSE06's gap passes into these energies. Stiff modes rule the phonons' mean energy, so the Huang–Rhys factor is a lower bound. This isn't the light of a transition within Re's own d or f shells, which wasn't calculated. This hybrid's light, as it's calculated here, wasn't checked against measurement.", "Where Re has a partly filled d or f shell, its levels are less sure, since its starting structures and spins come from semilocal functionals, and a hybrid too can misplace such a shell. That near the valence-band top, and at so high a charge, (+3/+2) may not lie in the gap at all, given the error of the correction for the cell's size.", "HSE06 often makes so wide a gap too narrow, by a few tenths of an eV or, in the widest, by over 2 eV, so levels may lie further from one edge or both than is given, and one just inside the true gap may be missed."], "on DD-RSH-CAM": ["Our DFT code then relaxed the perfect cell and 18 of the defect's structures in DD-RSH-CAM, on the same lattice but without dispersion forces. The perfect cell's atoms moved by up to 0.02 Å, which gained 0.04 eV, and the defect's structures were given the same moves beforehand. The valence-band top and the gap of 3.75 eV are DD-RSH-CAM's by our DFT code for the crystal's own cell, whose atoms were relaxed likewise, but on a k-mesh and with its symmetry kept. That widened the gap by 0.01 eV. DD-RSH-CAM's share of exact exchange falls from 100% at short range to 19% at long range, which is the inverse of the crystal's electronic permittivity, and is half way between at 0.4 Å.", "At each structure's end our DFT code searched for a lower electronic state, with the net spin free. The atoms were held in that search, so it can miss a state that is lower only once they have moved. At a charge of +1 the state that counts is that search's, with four unpaired electrons, and lies 0.37 eV below the state with two unpaired electrons from which the search began, which is part of its gain on relaxing. At a charge of 0 the state that counts is that search's, with five unpaired electrons, and lies 0.99 eV below the state with one unpaired electron from which the search began, which is part of its gain on relaxing.", "With r²SCAN+rVV10, VASP also relaxed the states that are stable or nearly so in a larger supercell, of 96 atoms whose images lie 14.2 Å apart, and corrected them likewise. That changed their energies by −0.03 eV at +3, −0.03 eV at +2, −0.01 eV at +1, 0.00 eV at 0 and −0.03 eV at −1. DD-RSH-CAM wasn't run in that cell, and its energies at those charges are given the same changes. Any other charge takes the change of the nearest one that was repeated without a trapped carrier. Where its own electron is spread and not trapped, that state takes the change of the one without it.", "As the Fermi level rises through the gap, the defect's charge goes from +3 to +2, then +1, then 0. (+3/+2) lies 0.44 eV above the valence-band top and 3.32 eV below the conduction-band bottom. (+2/+1) lies 1.08 eV above the valence-band top and 2.68 eV below the conduction-band bottom. (+1/0) lies 1.67 eV above the valence-band top and 2.08 eV below the conduction-band bottom. No negative state was found to be stable in the gap (though the crossing (0/−1) lies only 0.23 eV inside the conduction band).", "Counting from the valence-band top, the study from r²SCAN+rVV10's energies, in HSE06's gap of 2.9 eV, has (+3/+2) at 0.28 eV; (+2/+1) at 0.97 eV; (+1/0) at 1.78 eV. That puts (+3/+2) 2.66 eV, (+2/+1) 1.98 eV and (+1/0) 1.16 eV below HSE06's conduction-band bottom.", "At a charge of +3, with two unpaired electrons and 71% of the atoms' spin on one Re, it has 4 Se at 2.34 Å, where Mg had 4 Se at 2.54 Å. At a charge of +2, with one unpaired electron and 77% of the atoms' spin on one Re, it has 4 Se at 2.38 Å, where Mg had 4 Se at 2.54 Å. At a charge of +1, with four unpaired electrons and 79% of the atoms' spin on one Re, it has 4 Se at 2.49 Å, where Mg had 4 Se at 2.54 Å. At a charge of 0, with five unpaired electrons and 81% of the atoms' spin on one Re, it has 4 Se at 2.57 to 2.62 Å, where Mg had 4 Se at 2.54 Å.", "The defect's own relaxation in DD-RSH-CAM gained 0.08 eV at +5, 0.07 eV at +4, 0.01 eV at +3, 0.00 eV at +2, 0.38 eV at +1, 1.01 eV at 0, 0.02 eV at −1, 0.44 eV at −2 and 1.26 eV at −3.", "At a charge of +1 the defect can capture an electron from the conduction-band bottom, which frees 2.08 eV. The atoms then move, by 4.1 amu^½ Å in mass-weighted distance, and give 0.52 eV to phonons, so the emission peaks at 1.56 eV. Of that relaxation, 0.13 eV is the correction for the cell's size, mostly for the ions' polarisation beyond it. The motion and its forces are only those within the cell. By the forces that set off that motion, the phonons' mean energy is 25 meV, and so the Huang–Rhys factor is 21. That makes the band 0.27 eV wide at half its height in the cold, and 0.40 eV at 300 K. The two states' parabolas cross 1.2 eV up, which is the classical barrier to capture without light. Any error in DD-RSH-CAM's gap passes into these energies. Stiff modes rule the phonons' mean energy, so the Huang–Rhys factor is a lower bound. This isn't the light of a transition within Re's own d or f shells, which wasn't calculated. This hybrid's light, as it's calculated here, wasn't checked against measurement.", "Where Re has a partly filled d or f shell, its levels are less sure, since its starting structures and spins come from semilocal functionals, and a hybrid too can misplace such a shell."]}, "run_times": ["HSE06 single point, with a search for lower states, in our DFT code, 2 runs (48 atoms): 77 to 198 s each on 8 vCPUs (AMD EPYC, Intel Xeon).", "HSE06 relaxation, with a search for lower states, in our DFT code, 20 runs (48 atoms): 113 to 3,080 s each on 8 vCPUs (AMD EPYC, Intel Xeon).", "HSE06 band edges of the host in our DFT code, 2 runs (4 atoms): 7 to 9 s each on 16 vCPUs (AMD EPYC).", "HSE06 relaxation of the host's own cell in our DFT code (4 atoms): 27 s on 8 vCPUs (Intel Xeon).", "DD-RSH-CAM single point, with a search for lower states, in our DFT code, 2 runs (48 atoms): 244 to 247 s each on 8 vCPUs (AMD EPYC).", "DD-RSH-CAM relaxation, with a search for lower states, in our DFT code, 20 runs (48 atoms): 201 to 7,374 s each on 8 vCPUs (AMD EPYC, Intel Xeon).", "DD-RSH-CAM band edges of the host in our DFT code, 2 runs (4 atoms): 10 to 18 s each on 16 vCPUs (AMD EPYC).", "DD-RSH-CAM relaxation of the host's own cell in our DFT code (4 atoms): 16 s on 8 vCPUs (Intel Xeon).", "HSE06 single point of a reference in our DFT code, 2 runs (2 atoms): 20 to 37 s each on 8 vCPUs (AMD EPYC, Intel Xeon).", "r²SCAN+rVV10 single point, with a search for lower states, in our DFT code, 5 runs (48 atoms): 41 to 209 s each on 8 vCPUs (AMD EPYC).", "r²SCAN+rVV10 single point of a reference in our DFT code, 2 runs (2 atoms): 5 to 6 s each on 8 vCPUs (AMD EPYC, Intel Xeon).", "G₀W₀ of the host in our DFT code (4 atoms): 22 s on 16 vCPUs (Intel Xeon).", "G₀W₀ of a doped supercell in our DFT code (48 atoms): 49 s on 16 vCPUs (AMD EPYC)."]}